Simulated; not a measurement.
{"formula": "Zr2PdCu3In2", "space_group": "P-4m2", "property": "electron–phonon coupling and superconductivity", "method": {"name": "Harmonic phonons and their coupling to the electrons by linear response in r²SCAN, without spin–orbit coupling, and then the isotropic Eliashberg equations, with an assumed μ* of 0.13, the conventional value (arXiv:cond-mat/9604124), which we take at the phonons' root mean square energy", "program": "dft", "known_error": "In our tests on 39 superconductors it gave 0.3 to 5.5 times the measured transition temperature, and typically 1.3 times, on 20 its λ was typically 1.5 times the value inferred from experiment, and a few metals that hardly superconduct, or don't, got transitions of up to 12 K."}, "notes": ["The mesh of phonons stands for a supercell 11 Å wide. The electrons' smearing of 0.4 eV, with which the phonons were calculated, can hide a weak charge-density wave. For the sums over the Fermi surface, the phonons and their coupling were interpolated onto a much denser mesh.", "With an eighth of the points on the mesh for the Fermi surface, λ comes out within 1%. The full mesh's density of states is within 3% of the converged one. The phonons' own mesh wasn't refined. At q = (0, 0, 0.5), q = (0.5, 0, 0.5) and q = (0.5, 0.5, 0.5) in the reciprocal axes of the cell that is given, where a distortion would double the primitive cell, the phonons are merely interpolated, so an instability there could be missed.", "A transition temperature of zero means that none was found down to 0.1 K."], "caution": "Some of these results are doubtful; see the notes after them.", "structure": {"cell": {"a": 4.553, "c": 6.444}, "sites": [["Zr", "2g", 0, 0.5, 0.2538], ["Pd", "1a", 0, 0, 0], ["Cu", "1b", 0.5, 0.5, 0], ["Cu", "1c", 0.5, 0.5, 0.5], ["Cu", "1d", 0, 0, 0.5], ["In", "2g", 0, 0.5, 0.7454]], "relaxed_in": "r²SCAN", "starting_structure": "a calculated one from the Open Quantum Materials Database"}, "values": {"electron_phonon_coupling_lambda": 0.23, "lambda_by_the_element_that_moves": {"Zr": 0.05, "Pd": 0.04, "Cu": 0.09, "In": 0.05}, "three_lowest_branches_share_of_lambda_percent": 30, "most_strongly_coupled_share_of_the_zone_that_gives_half_of_lambda_percent": 42, "superconducting_temperature_K": 0.0, "superconducting_temperature_at_other_mu_star_K": {"0.10": 0, "0.16": 0}, "superconducting_temperature_anisotropic_K": 0.0, "sommerfeld_coefficient_with_phonon_enhancement_mJ_per_K2_per_mol_of_formula_units": 5.3, "states_of_both_spins_at_fermi_level_per_eV_per_atom": 0.23, "plasma_energy_eV": 4.0, "root_mean_square_fermi_speed_1e6_m_per_s": 0.67, "coupling_weighted_logarithmic_mean_phonon_energy_meV": 12, "coupling_weighted_root_mean_square_phonon_energy_meV": 15, "lambda_times_mean_square_phonon_energy_meV2": 49, "phonon_energy_below_which_half_of_lambda_lies_meV": 11, "highest_phonon_energy_meV": 27}, "ground_state": {"method": "r²SCAN", "program": "dft", "energy_above_hull_meV_per_atom": 0, "magnetic_order": "none"}, "notes_on_the_results": {"notes": ["The density of states is averaged over much less than 0.1 eV, and a mean over that range differs from it."]}, "run_times": {"this_property": ["r²SCAN single point, 2 runs (8 atoms): 9 s (64 k-points) and 22 s (640 k-points) on 4 vCPUs (Intel Xeon).", "r²SCAN relaxation (8 atoms, 256 k-points, 2 steps): 18 s on 4 vCPUs (Intel Xeon).", "r²SCAN DFPT electron–phonon coupling with its ground state, Boltzmann resistivity and Eliashberg equations (8 atoms, 216 k-points, 8-point q-mesh, 4,096-point fine k- and q-mesh): 30 min on 60 vCPUs (Intel Xeon).", "Together these used 30 vCPU-hours."]}}